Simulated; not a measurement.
{"what": "the Si 2p and O 1s XPS lines at a defect", "defect": "a regular Si atom, as a place where a carrier may trap itself", "place": "0.6 Å into the amorphous SiO₂ from interface 1, monoclinic HfO₂(001) under amorphous SiO₂", "stack": "monoclinic HfO₂(001) on amorphous SiO₂", "model": "The clean cell has 267 atoms and is 11.5 × 11.6 Å in the plane. It repeats 13 Å of monoclinic HfO₂ and 14 Å of amorphous SiO₂, with no vacuum. The periodic stack has 13 Å of monoclinic HfO₂(001), at its own lattice, and 14 Å of amorphous SiO₂, with two abrupt interfaces and no hydrogen. The glass was melted and quenched between the crystal's faces, with springs to keep the crystal whole, on the learned potential NEP89, and then annealed on the learned potential PET-MAD, while a restraint kept the layers from polarising along the normal. This one was chosen from 8 that r²SCAN relaxed, by their energies, gaps, built-in fields and odd coordinations. r²SCAN aged it by keeping whichever of 377 local disturbances lowered it, and relaxed its atoms and its period. It is one model of many possible local structures.", "method": "XPS binding energies by ΔSCF in VASP 6.6.1, with plane waves to 420 eV and PAW potentials, in the screened hybrid HSE06, the meta-GGA r²SCAN and the GGA PBEsol, each self-consistent. A binding energy is the total energy with one core electron taken from one atom, less the ground state's, with the atoms held. The valence electrons relax about the hole. The hole is spherical and has no spin, and the other core electrons are frozen, so there are no multiplets, spin–orbit splittings, satellites or widths. The structures were relaxed beforehand in our DFT code's HSE06. The runs have the one k-point (¼, ¼, ¼). The electron leaves the cell, and the hole's periodic images are removed by this study's own solution of Komsa and Pasquarello's model, with the layers' calculated optical permittivities. That leaves a lone hole at its nearest interface, with the thick layer on each side going on for ever, and with any layer of under 8.5 Å between them as it is. No layer has free carriers. The defect has the lowest form that a search found near its site, from starts that were built by rule or proposed by learned potentials. It's named as it was built, and its bonds show what it became. Only a few of the added and near atoms have a hole. Most near ones were picked for a bond to an added atom or for the largest change of their potential in our DFT code, so they aren't typical. Each charge has the spin that a search for lower electronic states found in our DFT code, and keeps it with the hole. Of the charges that stayed at the defect, those given are up to three that HSE06 has lowest as the Fermi level crosses the gap of monoclinic HfO₂, with the one at its top, and the neutral one of a bare O vacancy. None under −4 was tried, and those over +4 only for some impurities and added protons. The defect's own images are removed by that model too, with static permittivities, and its cell is lined up with the clean stack at the far atoms. The PAW files are Hf_sv_GW, O and Si_GW. VASP's warning from BRMIX comes once, as a charged cell's run starts from neutral atoms' densities, and is harmless there. Where mixing didn't settle, a run went on by direct minimisation, and any error from FEXCP is that first try's.", "known_errors": "Against measurements, this study's HSE06 values (r²SCAN's at metals) were off on average by 0.32 eV (28.4%) in 55 shifts of atoms at interfaces or defects (with the right sign in 50 of the 51 of 0.3 eV or more), 0.33 eV (12.1%) in 16 shifts between layers (with the right sign in 16 of the 16 of 0.3 eV or more) and 0.42 eV (42% of a typical shift of 1 eV) in 38 lines counted from another element's or from a metal's Fermi level. Our marks are 25% with nine right signs in ten for each of the first two groups, and 0.5 eV for the third. By those, the first misses. Without GeO₂'s values, whose miss led us to change Ge's PAW file, the first group was 0.29 eV (26.6%) off, and the first misses. 49 more measured values have no calculated one. A measured peak's assignment to a bonding is itself often inferred, and some were measured on another shell, as Ga's and Ge's 3d. Of the shifts in the first two groups, Si's 36 were 0.20 eV (10.8%) off; O's 12 were 0.50 eV (32.1%) off. As a test of the frozen core, HSE06's shifts between gas molecules were set against all-electron ΔSCF in PySCF: Si 2p was, on average over 5 shifts, 0.26 eV (12%) too large; O 1s was, on average over 15 shifts, 0.02 eV (1%) off. In r²SCAN, a cell of twice the area moved six shifts in three clean stacks by up to 0.04 eV (4% of a shift of 1 eV), and a 4 × 4 mesh of k-points by up to 0.01. A shift between two layers includes this model's interface dipole. Its error can only be judged from the band offsets, which have the functional's own error too. In our DFT code's HSE06 its barrier for holes from monoclinic HfO₂ into amorphous SiO₂, as a mean over its interfaces, is 0.44 eV (43%) under the median of 2 laboratories' measurements. Over this study's defects the size checks average 0.02, 0.03 and 0.07 eV at charges 0, ±1 and ±2 (about 9, 3 and 6% of the initial-state changes), though far-reaching forms have none. At ±3 and ±4, where few have one, the correction for the defect's images averages 0.4 eV (25%). No higher charge has one, so those are the least sure. ", "notes": ["With the defect in charge +2, some of its carriers may lie in one of the stack's own traps, and not on the defect.", "With the defect in charge −2, Si157 lies 1.3 Å from its own site in the clean stack; O255 lies 2.1 Å from its own site in the clean stack.", "No value is given where it wasn't run, as r²SCAN's hole had drawn electrons into an empty level. That is so in HSE06 for O255 in charge +2.", "No value is given where the hole pulls an empty level under the filled ones, and draws electrons into it, which sudden photoemission need not do. That is so in r²SCAN and PBEsol for O255 in charge +2."], "conventions": "A shift is positive where the binding energy is higher, and counts from a layer's mean line in the clean stack: Si 2p from that of the amorphous SiO₂ and O 1s from that of the monoclinic HfO₂. A mean line is that of the layer's regular inner atoms, with their mean initial state and the mean screening of up to three of them. A shift's initial-state part is that of the core's Kohn–Sham level in the ground state, and its final-state part is the rest, which comes from how the hole is screened. Each binding energy is calculated as a difference from the same line in a gas, and put on an absolute scale by the measured Si 2p at 107.3 eV in SiH₄ (as given in Ozaki, arXiv:1607.05544, 2016) and O 1s at 539.9 eV in H₂O (as given in Huang, J. Chem. Theory Comput., 20, 7990, 2024). A shift uses no measured value. The valence edge of monoclinic HfO₂ is its bulk's, at the layer's middle in the clean stack, in each functional's own bands, and a crystal's includes spin–orbit coupling. Its distance from this cell's last filled level is our DFT code's, with r²SCAN's for PBEsol. A measurement from the Fermi level is higher by that level's height over the edge. An IAO charge is an atom's charge in our DFT code's intrinsic atomic orbitals, in HSE06, without the hole. Atoms keep their numbers in the clean stack. A depth counts from the plane that divides two layers, which an interface's own atoms can lie on either side of. Interface 1 is monoclinic HfO₂(001) under amorphous SiO₂. Interface 2 is monoclinic HfO₂(001) over amorphous SiO₂. Added atoms follow the last. A change is an atom's binding energy with the defect, less its own in the clean stack. Places in Å count from the defect's centre, with z across the layers. A size check is what a cell of twice the area, relaxed again, would add to a line's initial-state part, going by the potential at that atom in our DFT code's HSE06. The values don't include it.", "mean_lines_of_the_clean_stack": [{"line": "O 1s", "layer": "monoclinic HfO₂", "inner_atoms": 50, "of_which_a_hole_counts_in_the_mean": 3, "shift_eV": "the zero", "O 1s binding energy from the valence edge of monoclinic HfO₂, eV": {"HSE06": 527.41, "r²SCAN": 528.12, "PBEsol": 528.53}, "standard_deviation_of_their_initial_state_shifts_in_PBEsol_eV": 0.21, "slope_of_the_layer's_initial_state_shifts_along_z_in_PBEsol_eV_per_nm": 0.04, "part of the line that is screening by the other layers, in the continuum model, eV": 0.05}, {"line": "Si 2p", "layer": "amorphous SiO₂", "inner_atoms": 20, "of_which_a_hole_counts_in_the_mean": 3, "shift_eV": "the zero", "Si 2p binding energy from the valence edge of monoclinic HfO₂, eV": {"HSE06": 100.25, "r²SCAN": 100.96, "PBEsol": 101.05}, "standard_deviation_of_their_initial_state_shifts_in_PBEsol_eV": 0.18, "slope_of_the_layer's_initial_state_shifts_along_z_in_PBEsol_eV_per_nm": 0.07, "part of the line that is screening by the other layers, in the continuum model, eV": -0.1}, {"line": "O 1s", "layer": "amorphous SiO₂", "inner_atoms": 38, "of_which_a_hole_counts_in_the_mean": 3, "shift_eV": {"HSE06": 1.82, "r²SCAN": 1.88, "PBEsol": 1.8}, "O 1s binding energy from the valence edge of monoclinic HfO₂, eV": {"HSE06": 529.23, "r²SCAN": 530.0, "PBEsol": 530.33}, "standard_deviation_of_their_initial_state_shifts_in_PBEsol_eV": 0.17, "slope_of_the_layer's_initial_state_shifts_along_z_in_PBEsol_eV_per_nm": 0.07, "part of the line that is screening by the other layers, in the continuum model, eV": -0.1}], "the_same_atoms_in_the_clean_stack": [{"atom": "Si157", "place": "0.6 Å into the amorphous SiO₂ from interface 1", "bonds_angstrom": {"O255": 1.614, "O194": 1.619, "O133": 1.628, "O141": 1.641}, "iao_charge": 1.75, "Si 2p shift, eV": {"HSE06": -0.56, "r²SCAN": -0.6, "PBEsol": -0.59}, "parts_of_PBEsol's_shift_eV": {"initial_state": -0.03, "final_state": -0.56}}, {"atom": "O255", "place": "0.4 Å into the monoclinic HfO₂ from interface 1", "bonds_angstrom": {"Si157": 1.614, "Hf45": 2.111, "Hf50": 2.342}, "bond_angles_degrees": [97, 124, 138], "iao_charge": -0.87, "O 1s shift, eV": {"HSE06": 0.49, "r²SCAN": 0.51, "PBEsol": 0.47}, "parts_of_PBEsol's_shift_eV": {"initial_state": -0.19, "final_state": 0.66}}], "with_the_defect": [{"charge": "+2", "net_spin_moment_mu_B": 0, "place": "0.6 Å into the amorphous SiO₂ from interface 1", "new_bonds_angstrom": {"O124–O255": 1.44}, "broken_bonds_angstrom": {"Hf50–O255": 3.09}, "atoms_with_a_hole": [{"atom": "Si157", "which": "0.0 Å from the defect's centre", "place": "0.6 Å into the amorphous SiO₂ from interface 1", "bonds_angstrom": {"O194": 1.594, "O133": 1.605, "O141": 1.619, "O255": 1.737}, "iao_charge": 1.78, "Si 2p shift, eV": {"HSE06": 0.88, "r²SCAN": 0.78, "PBEsol": 0.7}, "parts_of_PBEsol's_shift_eV": {"initial_state": 1.31, "final_state": -0.61}, "change_eV": {"HSE06": 1.43, "r²SCAN": 1.38, "PBEsol": 1.29}, "parts_of_PBEsol's_change_eV": {"initial_state": 1.34, "final_state": -0.05}, "size_check_eV": -0.07}, {"atom": "O255", "which": "1.7 Å from the defect's centre", "place": "0.5 Å into the monoclinic HfO₂ from interface 1", "bonds_angstrom": {"O124": 1.442, "Si157": 1.737, "Hf45": 2.175}, "bond_angles_degrees": [73, 116, 159], "iao_charge": -0.43, "size_check_eV": 0.01}], "near_atoms_angstrom": {"Si157": [0.0, 0.0, 0.0], "O194": [-0.56, 0.46, 1.42], "O133": [0.35, -1.49, -0.48], "O141": [1.34, 0.74, -0.53], "O255": [-1.18, 0.51, -1.17], "O124": [-0.74, 1.49, -2.13], "O266": [-2.21, -1.68, -0.24], "Si184": [-1.25, 1.87, 1.9], "Hf43": [1.88, -1.07, -2.06], "O146": [-1.26, 2.88, 0.62], "Hf49": [1.25, 2.47, -1.67], "Hf50": [-1.22, -2.54, -1.7], "O111": [-0.07, -1.41, -3.02], "O108": [1.52, 0.79, -3.21], "O142": [1.05, -3.39, 1.38], "Hf45": [-2.98, 1.43, -1.98], "Si166": [-3.68, -1.24, 0.22]}, "PBEsol's initial-state changes of the near atoms' lines, with no hole, eV": {"Si157 2p": 1.34, "O194 1s": 0.91, "O133 1s": 0.82, "O141 1s": 0.75, "O255 1s": 3.8, "O124 1s": 3.59, "O266 1s": 1.05, "Si184 2p": 0.6, "Hf43 4f": 0.59, "O146 1s": 0.39, "Hf49 4f": 0.8, "Hf50 4f": 0.48, "O111 1s": 0.78, "O108 1s": 0.71, "O142 1s": 0.56, "Hf45 4f": 0.5, "Si166 2p": 0.64}}, {"charge": "−2", "net_spin_moment_mu_B": 0, "place": "1.4 Å into the amorphous SiO₂ from interface 1", "new_bonds_angstrom": {"Hf31–O255": 2.26, "O133–Si171": 1.67}, "broken_bonds_angstrom": {"Si157–O255": 5.01, "Si171–O248": 2.73}, "atoms_with_a_hole": [{"atom": "Si157", "which": "0.0 Å from the defect's centre", "place": "1.4 Å into the amorphous SiO₂ from interface 1", "bonds_angstrom": {"O194": 1.697, "O141": 1.745, "O133": 1.909}, "bond_angles_degrees": [83, 98, 103], "iao_charge": 0.83, "Si 2p shift, eV": {"HSE06": -2.52, "r²SCAN": -2.59, "PBEsol": -2.35}, "parts_of_PBEsol's_shift_eV": {"initial_state": -1.72, "final_state": -0.63}, "change_eV": {"HSE06": -1.96, "r²SCAN": -2.0, "PBEsol": -1.76}, "parts_of_PBEsol's_change_eV": {"initial_state": -1.69, "final_state": -0.07}, "size_check_eV": 0.09}, {"atom": "O255", "which": "5.0 Å from the defect's centre", "place": "2.0 Å into the monoclinic HfO₂ from interface 1", "bonds_angstrom": {"Hf50": 1.969, "Hf45": 2.16, "Hf31": 2.26}, "bond_angles_degrees": [92, 130, 136], "iao_charge": -0.78, "O 1s shift, eV": {"HSE06": -1.28, "r²SCAN": -1.23, "PBEsol": -1.16}, "parts_of_PBEsol's_shift_eV": {"initial_state": -1.16, "final_state": 0.0}, "change_eV": {"HSE06": -1.77, "r²SCAN": -1.74, "PBEsol": -1.63}, "parts_of_PBEsol's_change_eV": {"initial_state": -0.98, "final_state": -0.65}, "size_check_eV": -0.03}], "near_atoms_angstrom": {"Si157": [0.0, 0.0, 0.0], "O194": [-1.54, 0.67, 0.27], "O141": [0.53, 0.83, -1.44], "O133": [-0.52, -1.35, -1.24], "Si184": [-2.18, 1.97, 0.92], "Si171": [-0.06, -2.94, -1.0], "Hf43": [0.93, -0.77, -2.88], "O142": [0.22, -3.21, 0.52], "O231": [1.1, -1.9, 2.56], "O221": [0.84, 0.77, 3.23], "Hf49": [0.1, 2.56, -2.53], "Si165": [0.45, -0.79, 3.53], "O215": [-1.34, 2.68, 2.14], "O253": [1.24, -2.83, -2.0], "O266": [-3.15, -1.73, -0.86], "O199": [3.03, 1.03, 1.99], "O146": [-2.17, 3.13, -0.21], "O255": [-3.64, -0.64, -3.39]}, "PBEsol's initial-state changes of the near atoms' lines, with no hole, eV": {"Si157 2p": -1.69, "O194 1s": -1.31, "O141 1s": -0.92, "O133 1s": -0.04, "Si184 2p": -0.92, "Si171 2p": -0.98, "Hf43 4f": -0.7, "O142 1s": -0.47, "O231 1s": -0.56, "O221 1s": -0.48, "Hf49 4f": -0.27, "Si165 2p": -0.41, "O215 1s": -0.74, "O253 1s": -0.51, "O266 1s": -0.58, "O199 1s": -0.41, "O146 1s": -0.74}}], "agreement_of_the_functionals_on_the_changes": {"margin": 0.1, "all methods": {"on_each_atom's_sign": {"agree": 3, "disagree": 0}, "on_each_pair's_order": {"agree": 3, "disagree": 0}}, "r²SCAN against HSE06": {"on_each_atom's_sign": {"agree": 3, "disagree": 0}, "on_each_pair's_order": {"agree": 3, "disagree": 0}, "mean_difference": -0.02, "mean_absolute_difference_as_percent_of_the_mean_size": 2.3, "mean_absolute_difference_in_changes_between_atoms_as_percent_of_their_mean_size": 2.4}, "PBEsol against HSE06": {"on_each_atom's_sign": {"agree": 3, "disagree": 0}, "on_each_pair's_order": {"agree": 3, "disagree": 0}, "mean_difference": 0.0667, "mean_absolute_difference_as_percent_of_the_mean_size": 9.3, "mean_absolute_difference_in_changes_between_atoms_as_percent_of_their_mean_size": 10.0}}, "median minutes for one hole on 32 CPUs, with each functional starting from the last one's orbitals": {"PBEsol": 8.1, "r²SCAN": 8.5, "HSE06": 42.2}, "run_times": ["single points of the ground state in VASP, in PBEsol, then r²SCAN, then HSE06, 3 runs (267 atoms): 4,218 to 9,891 s each on 32 vCPUs (AMD EPYC, Intel Xeon).", "single points with a core hole in VASP, in PBEsol, then r²SCAN, then HSE06, 14 runs (267 atoms): 2,412 to 5,009 s each on 32 vCPUs (AMD EPYC, Intel Xeon).", "single points with a core hole in VASP, in PBEsol, then r²SCAN (267 atoms): 3,316 s on 32 vCPUs (AMD EPYC)."]}